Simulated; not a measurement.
{"formula": "CsCuFe2I8", "space_group": "C2/m", "property": "orbital make-up of the electronic states", "method": {"name": "r²SCAN+U+rVV10 (U = 2.5 eV on Fe), with Löwdin's projections of the states", "program": "our DFT code", "known_error": "In our tests on eleven compounds of Cr to Ni, VASP's U, which acts on other orbitals than our DFT code's, gave the d states 1 to 9 points more of the valence edge, in one made the lowest empty state another band's, and moved the d states' centre up by up to 0.4 eV and the anion's p down by up to 0.6 in the five where those were compared, while another choice of orbitals often changes a share by 10 to 60% of itself."}, "notes": ["Our DFT code projects the states on free atoms' orbitals, made orthogonal by Löwdin's method, and our own script averages over energy, so counts and shares are approximate.", "A shell's centre is the mean energy of the middle 80% of its filled states, over all its element's atoms, and its marks are the means around their 10% and 90% points. Its count includes its share of the bonds, so a formally empty shell has one too.", "Energies are from the valence-band top, and states are counted down to −12 eV, or −17 for Cs 5p and I 5p. A shell may have gaps between its marks, so its centre is a mean and needn't be a level. Weight in a distant band can pull a mark far out, and the centre too.", "The U lowers the filled states of the shell that it acts on and raises the empty ones, so these figures depend on its size.", "The shares of the highest filled and the lowest empty state are means over any states that are degenerate with them. Those within 0.3 eV can differ, since a flatter band nearby can outweigh that state.", "The rest of the states lies in shells that aren't named, such as most elements' outer s, or in no orbital, as between the atoms. Most metals' empty p shells aren't projected on, so their neighbours' counts and shares take in part of that weight.", "The empty d shell of Cs isn't projected on, so the other atoms' shares take in part of that weight.", "These states are calculated without spin–orbit coupling, which would split Cs 5p and I 5p.", "The remaining notes are on the crystal's structure and ground state.", "r²SCAN binds monovalent Cu in halides too weakly against divalent Cu and the metal, by 0.3 to 0.5 eV for each Cu atom in our tests against measurement. So it makes the real CuCl, CuBr and CuI unstable, and halides with less Cu too stable.", "In our tests on five chlorides and bromides, the gap in r²SCAN with a U was up to 1.5 eV too narrow.", "r²SCAN+U+rVV10 can choose the wrong magnetic order, or give one to a crystal that really has none."], "values": {"filled_shells": {"Cs 5p": {"electrons_per_atom": 6.0, "centre_eV": -8.07, "lower_mark_eV": -8.1, "upper_mark_eV": -8.0}, "Cu 3d": {"electrons_per_atom": 9.8, "centre_eV": -1.42, "lower_mark_eV": -2.7, "upper_mark_eV": -0.3}, "Fe 3d": {"electrons_per_atom": 6.1, "centre_eV": -5.76, "lower_mark_eV": -6.5, "upper_mark_eV": -1.7}, "I 5p": {"electrons_per_atom": 5.4, "centre_eV": -2.13, "lower_mark_eV": -3.9, "upper_mark_eV": -0.8}}, "shares_within_0.3_eV_of_the_valence_band_top_percent": {"I 5p": 51, "Cu 3d": 38, "Fe 3d": 9, "the rest": 3}, "shares_within_0.3_eV_of_the_conduction_band_bottom_percent": {"Fe 3d": 55, "I 5p": 37, "Cu 3d": 5, "the rest": 3}, "shares_of_the_highest_filled_state_percent": {"I 5p": 54, "Cu 3d": 38, "Fe 3d": 4, "the rest": 4}, "shares_of_the_lowest_empty_state_percent": {"Fe 3d": 65, "I 5p": 31, "the rest": 4}}, "structure": {"cell": {"a": 11.474, "b": 8.08, "c": 10.561, "beta": 100.79}, "sites": [["Cs", "2a", 0, 0, 0], ["Cu", "2c", 0, 0, 0.5], ["Fe", "4i", 0.3937, 0, 0.7103], ["I", "4i", 0.2349, 0, 0.5036], ["I", "4i", 0.3214, 0, 0.9253], ["I", "8j", 0.0326, 0.2508, 0.6997]], "relaxed_in": "r²SCAN+U+rVV10 (U = 2.5 eV on Fe)", "starting_structure": "a calculated one from the Alexandria database"}, "ground_state": {"method": "r²SCAN+U+rVV10", "program": "our DFT code", "energy_above_hull_meV_per_atom": 107, "magnetic_order": "antiferromagnetic"}, "notes_on_the_results": {"notes": ["The highest energy at which Cs 5p holds most of the states is −8.03 eV, and the next band begins 1.45 eV above that."]}, "run_times": {"this_property": ["Our DFT code, r²SCAN+U+rVV10 single point with density of states (24 atoms, 36 k-points, 210-point k-mesh for the density of states, spin-polarised): 6.4 min on 16 vCPUs (Intel Xeon)."]}}